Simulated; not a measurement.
{"formula": "Sr6PdP", "space_group": "C2/m", "property": "magnetic ground state among collinear orders", "method": {"name": "r²SCAN+rVV10", "program": "dft", "known_error": "On metals with no moment on V to Ni or in an f shell in our tests, it told rightly whether a magnet has a net moment or is an antiferromagnet in 4 of 7, gave moments to 7 of 18 that have no magnetic order, and made weak magnets' moments several times too large. Its competing phases and elements may have used any of our builds. Put on one zero, their energies agreed within 0.13 meV per atom in nine of ten, but about one magnetic run in fifty ended in another state."}, "notes": ["The moments are spins alone, and a site's is that within a sphere whose radius is about 0.4 of its atom's shortest bond.", "r²SCAN+rVV10 can give a metal moments that are too large, or that the real one lacks, and can choose the wrong order."], "caution": "Some of these results are doubtful; see the notes after them.", "structure": {"cell": {"a": 7.542, "b": 13.03, "c": 7.502, "beta": 108.66}, "sites": [["Sr", "4i", 0.2497, 0, 0.7427], ["Sr", "8j", 0.2469, 0.3423, 0.7509], ["Pd", "2a", 0, 0, 0], ["P", "2d", 0, 0.5, 0.5]], "relaxed_in": "r²SCAN+rVV10", "starting_structure": "a calculated one from the Alexandria database"}, "values": {"magnetic_order": "ferromagnetic", "kind_of_order_is_decided_in_this_method": false, "net_moment_μB_per_formula_unit": 0.84, "magnetisation_T": 0.028, "site_moments_μB": {"Pd": 0.04}, "spin_polarisation_at_fermi_level_percent": -1, "list_of_orders": [{"order": "parallel spins", "energy_meV_per_magnetic_atom": 0}, {"order": "no moments", "energy_meV_per_magnetic_atom": 33}]}, "ground_state": {"method": "r²SCAN+rVV10", "program": "dft", "energy_above_hull_meV_per_atom": 76}, "notes_on_the_results": {"notes": ["By their coarse meshes of k-points, the list's energies can be several meV off.", "The polarisation is averaged over about 0.1 eV, and is negative since it favours the minority spin.", "The magnetic order is undecided, since no order with opposed spins was tried. The values are for parallel spins.", "This is the lowest state found from two collinear starts. The list's distances and energies, per Pd, are from rougher runs with fewer k-points, on the structure relaxed from parallel spins. With the two compared states relaxed and with the full k-points, the best other state lies 19.1 meV per Pd higher. Most of the moment lies outside the spheres of the atoms that count as magnetic, so these energies aren't couplings between those atoms' spins."]}}